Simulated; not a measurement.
{"material": "amorphous AlNbO₄ on InAs", "family": "amorphous insulators on silicon, germanium and other cubic channels", "design": {"channel": "InAs", "host": "Al", "guest": "Nb", "share": 0.5, "nitrogen": 0}, "what": "one periodic stack of amorphous AlNbO₄ and InAs(001), with two interfaces", "formula": "Al27In48Nb27As40O120", "method": "A stack is periodic, with two abrupt interfaces on InAs(001), and has no native oxide, interlayer, hydrogen or fixed charge. Both of the channel's faces end in In. The insulator has just enough extra anions to take the electrons of the faces' cut bonds. The insulator was melted and quenched between the faces by the learned potential PET-MAD, with every mass set to 25 u, under restraints that keep the channel whole, its back bonds free of anions, the anions apart and the film unpolarised. Then r²SCAN relaxed it for up to about eight steps at one k-point, with the channel's inner planes held, and lined up the two sides by the potentials at their atoms. The insulator's edges are medians over 6 cells of the glass alone, which PET-MAD quenched and r²SCAN relaxed. They are from PBE0 with 1/ε∞ of exact exchange, in one snapshot of PET-MAD's zero-point and 300 K vibrations. The channel's edges are HSE06's at r²SCAN's lattice, with the valence edge raised as spin–orbit coupling raises r²SCAN's. The code is our DFT code, but for the channel's lattice and spin–orbit shift and the glass's ε∞, which are VASP's.", "check_against_measurements": {"summary": "This method failed its check, against internal photoemission from one group on 12 channels and photoemission from seven groups on silicon. Between channels, a change in the insulator's conduction edge over the channel's valence edge was 0.68 eV off (root mean square), where 0.5 was allowed and predicting no change gives 0.70. A change of insulator was 0.69 eV off for electrons, against 0.64, and 0.87 for holes, against 0.92. Without silica, both were about twice as far off as predicting no change. Against internal photoemission, the conduction edges of insulators other than silica lay 0.5 eV too low on silicon, on average, and 0.5 eV too high on germanium. Barriers for holes were 0.7 eV too high on average, and Al₂O₃'s and HfO₂'s on silicon 0.9 to 2.3 eV too high. Nine of the alloy channels weren't compared, SiGe among them. The channel's gap, which the barrier for electrons subtracts, is unchecked, as are the density, the permittivity and the bonds.", "properties": {}}, "caveats": ["The potential feels no long-range field, and it sets where the ions near the interface end up, and so the interface's dipole. Melting eight pairs again in r²SCAN moved their mean barriers by up to 0.7 eV, and the standard errors leave that out.", "A stack has a gap if r²SCAN gives it over 0.3 eV at its one k-point. The others are averaged in, and the mean is unsound if they are the majority.", "By our own rule, a cell is partly crystallised if its cations' strongest Bragg peak is over half a perfect crystal's. Glassy ones have 0.15 to 0.4 of it, and some lie between.", "The hybrid's gaps of these glasses can miss those of real films by about 2 eV either way. Silica's is 9.9 eV against a measured 8.9 (Afanas'ev and Stesmans, 2000)."], "against_photoemission": "This very pair wasn't compared. In the check's Al₂O₃ on InAs, the insulator's conduction edge over the channel's valence edge is 0.26 eV above one group's measured value, and the barrier for holes is 0.80 eV above what follows from that group's gap of the insulator. This design may miss by another amount.", "this_stack": {"electron_barrier_ev": 2.259, "hole_barrier_ev": 3.372, "r2scan_gap_at_one_k_point_ev": 1.295}, "mean_of_all_stacks": {"electron_barrier_ev": 2.671, "hole_barrier_ev": 2.96, "percent_with_a_gap": 100.0}, "partly_crystallised": false, "strongest_bragg_peak_of_the_cations": 0.241, "mean_atom_of_the_channel_faces": {"bonds_to_insulator_anions": 2.562, "bonds_to_insulator_cations": 0.188, "bonds_along_the_face": 0.0, "share_with_under_four_bonds": 0.0}, "largest_force_left_ev_angstrom": 0.073, "quench_ps": 14.1, "structure_from_learned_potential": {"lattice_angstrom": [[12.219, 0.0, 0.0], [0.0, 12.219, 0.0], [0.0, 0.0, 34.63]], "sites_fractional": [["In", 0.9504, 0.9601, 0.445], ["In", 0.2944, 0.2936, 0.4485], ["In", 0.0034, 0.4925, 0.4441], ["In", 0.2201, 0.7478, 0.4331], ["In", 0.4792, 0.9798, 0.4368], ["In", 0.757, 0.2679, 0.4397], ["In", 0.5042, 0.5462, 0.4429], ["In", 0.7792, 0.7327, 0.4347], ["As", 0.1393, 0.3774, 0.4006], ["As", 0.3767, 0.1363, 0.3992], ["As", 0.1054, 0.8886, 0.3944], ["As", 0.3694, 0.6375, 0.3947], ["As", 0.6129, 0.3832, 0.3984], ["As", 0.8778, 0.1278, 0.3999], ["As", 0.6378, 0.8731, 0.401], ["As", 0.8893, 0.6067, 0.3894], ["In", 0.0078, 0.2527, 0.355], ["In", 0.2507, 0.007, 0.3544], ["In", 0.0002, 0.7509, 0.3505], ["In", 0.2509, 0.5004, 0.3526], ["In", 0.5022, 0.2517, 0.353], ["In", 0.7528, 0.0051, 0.3538], ["In", 0.5061, 0.7568, 0.353], ["In", 0.7435, 0.4924, 0.352], ["As", 0.125, 0.125, 0.3087], ["As", 0.375, 0.375, 0.3087], ["As", 0.125, 0.625, 0.3087], ["As", 0.375, 0.875, 0.3087], ["As", 0.625, 0.125, 0.3087], ["As", 0.875, 0.375, 0.3087], ["As", 0.625, 0.625, 0.3087], ["As", 0.875, 0.875, 0.3087], ["In", 0.0, 0.0, 0.2646], ["In", 0.25, 0.25, 0.2646], ["In", 0.0, 0.5, 0.2646], ["In", 0.25, 0.75, 0.2646], ["In", 0.5, 0.0, 0.2646], ["In", 0.75, 0.25, 0.2646], ["In", 0.5, 0.5, 0.2646], ["In", 0.75, 0.75, 0.2646], ["As", 0.125, 0.375, 0.2205], ["As", 0.375, 0.125, 0.2205], ["As", 0.125, 0.875, 0.2205], ["As", 0.375, 0.625, 0.2205], ["As", 0.625, 0.375, 0.2205], ["As", 0.875, 0.125, 0.2205], ["As", 0.625, 0.875, 0.2205], ["As", 0.875, 0.625, 0.2205], ["In", 0.0, 0.25, 0.1764], ["In", 0.25, 0.0, 0.1764], ["In", 0.0, 0.75, 0.1764], ["In", 0.25, 0.5, 0.1764], ["In", 0.5, 0.25, 0.1764], ["In", 0.75, 0.0, 0.1764], ["In", 0.5, 0.75, 0.1764], ["In", 0.75, 0.5, 0.1764], ["As", 0.125, 0.125, 0.1323], ["As", 0.375, 0.375, 0.1323], ["As", 0.125, 0.625, 0.1323], ["As", 0.375, 0.875, 0.1323], ["As", 0.625, 0.125, 0.1323], ["As", 0.875, 0.375, 0.1323], ["As", 0.625, 0.625, 0.1323], ["As", 0.875, 0.875, 0.1323], ["In", 0.9965, 0.005, 0.0889], ["In", 0.2392, 0.2619, 0.0883], ["In", 0.0078, 0.4917, 0.0887], ["In", 0.2462, 0.7524, 0.0876], ["In", 0.4898, 0.0118, 0.0905], ["In", 0.7425, 0.2586, 0.0886], ["In", 0.4852, 0.5135, 0.0894], ["In", 0.7365, 0.763, 0.0915], ["As", 0.1267, 0.3825, 0.0379], ["As", 0.382, 0.1545, 0.0481], ["As", 0.1319, 0.8916, 0.0427], ["As", 0.3708, 0.6381, 0.0403], ["As", 0.6119, 0.3901, 0.0475], ["As", 0.8824, 0.1429, 0.0463], ["As", 0.6282, 0.9024, 0.0498], ["As", 0.8799, 0.6362, 0.0556], ["In", 0.0142, 0.2384, 0.9954], ["In", 0.2595, 0.0358, 0.0042], ["In", 0.9727, 0.7831, 0.0123], ["In", 0.2586, 0.5074, 0.9916], ["In", 0.4889, 0.2881, 0.9956], ["In", 0.7562, 0.04, 0.9994], ["In", 0.4877, 0.7992, 0.0067], ["In", 0.7332, 0.5406, 0.0152], ["O", 0.7706, 0.5736, 0.7553], ["O", 0.7542, 0.7812, 0.9047], ["O", 0.1365, 0.9387, 0.7552], ["O", 0.4938, 0.4039, 0.715], ["O", 0.7474, 0.2111, 0.4994], ["O", 0.6253, 0.4089, 0.5006], ["O", 0.4002, 0.4287, 0.8792], ["O", 0.0668, 0.3371, 0.5833], ["Nb", 0.7732, 0.5146, 0.5839], ["O", 0.4538, 0.4578, 0.5523], ["O", 0.5242, 0.7775, 0.8754], ["Nb", 0.2353, 0.9914, 0.5715], ["Al", 0.9883, 0.9369, 0.837], ["O", 0.9504, 0.0091, 0.7967], ["O", 0.3717, 0.1014, 0.564], ["O", 0.5366, 0.0256, 0.9026], ["O", 0.7999, 0.0033, 0.4784], ["Al", 0.7372, 0.6544, 0.7128], ["O", 0.5751, 0.5521, 0.9132], ["Al", 0.4289, 0.7563, 0.8321], ["O", 0.5523, 0.7751, 0.8035], ["O", 0.2829, 0.6387, 0.544], ["Al", 0.9782, 0.9997, 0.6079], ["Al", 0.0292, 0.1757, 0.6785], ["O", 0.6521, 0.4079, 0.5827], ["O", 0.4126, 0.1612, 0.9539], ["O", 0.4772, 0.6432, 0.4995], ["Al", 0.869, 0.2263, 0.7298], ["O", 0.3829, 0.0125, 0.8431], ["O", 0.2417, 0.0256, 0.9113], ["Nb", 0.0262, 0.6501, 0.8423], ["O", 0.3141, 0.2684, 0.7295], ["Nb", 0.7726, 0.2488, 0.6334], ["O", 0.9922, 0.0302, 0.4992], ["Nb", 0.6784, 0.7989, 0.8563], ["O", 0.4428, 0.842, 0.7349], ["Nb", 0.8883, 0.1175, 0.9019], ["Nb", 0.4886, 0.4613, 0.8309], ["O", 0.8282, 0.731, 0.6861], ["O", 0.9138, 0.8031, 0.4677], ["O", 0.6172, 0.9758, 0.7566], ["O", 0.9593, 0.7318, 0.6067], ["Al", 0.6577, 0.6549, 0.7867], ["Al", 0.0248, 0.6289, 0.5817], ["O", 0.0255, 0.1224, 0.6297], ["O", 0.7204, 0.5882, 0.5405], ["O", 0.1062, 0.7043, 0.8994], ["O", 0.1438, 0.2173, 0.4733], ["O", 0.3313, 0.9584, 0.6128], ["O", 0.1759, 0.6205, 0.8387], ["Nb", 0.3043, 0.1324, 0.708], ["O", 0.8036, 0.2071, 0.8684], ["O", 0.4374, 0.2136, 0.8771], ["O", 0.5454, 0.2429, 0.5332], ["Nb", 0.4017, 0.1387, 0.6179], ["O", 0.9024, 0.2605, 0.951], ["Al", 0.3956, 0.764, 0.6951], ["O", 0.4553, 0.8037, 0.6538], ["O", 0.1497, 0.1422, 0.566], ["O", 0.1894, 0.8179, 0.4871], ["O", 0.5726, 0.5451, 0.7964], ["O", 0.1634, 0.1153, 0.692], ["O", 0.6868, 0.6849, 0.9847], ["O", 0.4214, 0.6166, 0.8469], ["O", 0.9179, 0.7161, 0.9582], ["Nb", 0.2807, 0.8806, 0.7542], ["O", 0.7382, 0.089, 0.6389], ["O", 0.5448, 0.3322, 0.9386], ["O", 0.6558, 0.7375, 0.743], ["O", 0.7058, 0.9268, 0.838], ["O", 0.4156, 0.38, 0.7945], ["O", 0.3541, 0.8708, 0.4486], ["O", 0.3601, 0.3884, 0.9688], ["Al", 0.6854, 0.2971, 0.5389], ["O", 0.7454, 0.2144, 0.5783], ["O", 0.3675, 0.2535, 0.5013], ["O", 0.2402, 0.2666, 0.9136], ["O", 0.4776, 0.7298, 0.9525], ["O", 0.3135, 0.7935, 0.8748], ["Al", 0.3056, 0.9218, 0.4929], ["O", 0.318, 0.6072, 0.9174], ["Al", 0.8526, 0.3896, 0.9405], ["Al", 0.4756, 0.3623, 0.509], ["O", 0.605, 0.1171, 0.9865], ["O", 0.9563, 0.215, 0.5288], ["Nb", 0.511, 0.5201, 0.6824], ["O", 0.2878, 0.8618, 0.5453], ["O", 0.686, 0.026, 0.5427], ["O", 0.0896, 0.5486, 0.6173], ["O", 0.4769, 0.2651, 0.61], ["Nb", 0.6268, 0.1177, 0.7733], ["O", 0.7277, 0.8567, 0.6093], ["O", 0.2594, 0.7929, 0.7117], ["Nb", 0.4327, 0.6254, 0.5476], ["O", 0.7703, 0.6252, 0.6178], ["O", 0.4128, 0.4236, 0.4677], ["O", 0.5176, 0.2003, 0.7515], ["Al", 0.6417, 0.4327, 0.9289], ["O", 0.8081, 0.4047, 0.8188], ["Nb", 0.0071, 0.4372, 0.6416], ["O", 0.6035, 0.3717, 0.8475], ["Nb", 0.2668, 0.9447, 0.8673], ["O", 0.8136, 0.0575, 0.9429], ["O", 0.044, 0.4234, 0.5024], ["O", 0.6306, 0.9031, 0.9616], ["Nb", 0.7434, 0.8027, 0.9587], ["O", 0.7578, 0.1806, 0.756], ["Al", 0.4947, 0.0939, 0.8603], ["O", 0.7391, 0.4441, 0.9673], ["Al", 0.1663, 0.148, 0.924], ["Al", 0.1998, 0.7474, 0.53], ["Al", 0.4368, 0.3195, 0.7495], ["O", 0.6521, 0.5712, 0.6859], ["O", 0.8365, 0.414, 0.4575], ["O", 0.9091, 0.3542, 0.7483], ["O", 0.6626, 0.3088, 0.6559], ["Al", 0.5134, 0.3989, 0.5956], ["O", 0.4763, 0.4936, 0.6304], ["O", 0.8815, 0.231, 0.6783], ["O", 0.5413, 0.9889, 0.6055], ["O", 0.8372, 0.8795, 0.9942], ["O", 0.9605, 0.4783, 0.9475], ["O", 0.217, 0.0274, 0.512], ["O", 0.7603, 0.3998, 0.9006], ["O", 0.0383, 0.1529, 0.903], ["Al", 0.2367, 0.6685, 0.8816], ["O", 0.1015, 0.9417, 0.5887], ["O", 0.9849, 0.1344, 0.7281], ["O", 0.4323, 0.0183, 0.4953], ["O", 0.8862, 0.598, 0.4891], ["O", 0.9832, 0.5584, 0.798], ["O", 0.9628, 0.4957, 0.6841], ["Nb", 0.8472, 0.7841, 0.6364], ["Al", 0.9937, 0.6976, 0.4897], ["Al", 0.5672, 0.8435, 0.758], ["O", 0.8104, 0.3922, 0.5355], ["Al", 0.7418, 0.3325, 0.8566], ["O", 0.9196, 0.9165, 0.6441], ["O", 0.4186, 0.6237, 0.7016], ["Al", 0.0281, 0.0276, 0.7579], ["O", 0.8622, 0.388, 0.6187], ["O", 0.7432, 0.6908, 0.8251], ["Nb", 0.3859, 0.3122, 0.913], ["O", 0.143, 0.1324, 0.9746], ["O", 0.8732, 0.0193, 0.5733], ["O", 0.1306, 0.6045, 0.97], ["O", 0.2637, 0.1947, 0.6247], ["O", 0.4037, 0.9445, 0.9814], ["O", 0.9836, 0.7917, 0.8334], ["O", 0.4691, 0.751, 0.5764], ["Nb", 0.821, 0.0833, 0.521], ["Nb", 0.0972, 0.1351, 0.5123], ["O", 0.5921, 0.1243, 0.8248], ["O", 0.9319, 0.5258, 0.5674], ["O", 0.0912, 0.639, 0.4583], ["O", 0.4174, 0.1027, 0.6718], ["O", 0.1359, 0.9547, 0.843], ["Al", 0.4392, 0.1433, 0.5212], ["Al", 0.1227, 0.2233, 0.6099], ["Nb", 0.0147, 0.6169, 0.9356], ["Nb", 0.7512, 0.5103, 0.4912], ["Nb", 0.5061, 0.0415, 0.9545], ["Al", 0.4533, 0.8657, 0.6105], ["O", 0.9155, 0.9871, 0.8762], ["O", 0.3251, 0.818, 0.8012], ["O", 0.9506, 0.5823, 0.8817], ["O", 0.0646, 0.6986, 0.5381], ["Nb", 0.6964, 0.0031, 0.5968], ["O", 0.0857, 0.3023, 0.6564], ["Nb", 0.9692, 0.371, 0.5422], ["O", 0.3307, 0.0305, 0.7467], ["Nb", 0.8709, 0.4722, 0.7783], ["Nb", 0.4637, 0.6536, 0.9085], ["O", 0.6702, 0.6023, 0.4573]]}, "structure_after_r2scan": {"lattice_angstrom": [[12.219, 0.0, 0.0], [0.0, 12.219, 0.0], [0.0, 0.0, 34.63]], "sites_fractional": [["In", 0.9542, 0.9408, 0.4432], ["In", 0.293, 0.2802, 0.4478], ["In", 0.0037, 0.4789, 0.4426], ["In", 0.2205, 0.7335, 0.4311], ["In", 0.4793, 0.9699, 0.4357], ["In", 0.7577, 0.2539, 0.4385], ["In", 0.5068, 0.5299, 0.4413], ["In", 0.7758, 0.7251, 0.435], ["As", 0.1406, 0.3668, 0.3998], ["As", 0.3776, 0.1285, 0.3986], ["As", 0.1078, 0.8785, 0.3935], ["As", 0.3727, 0.6269, 0.3942], ["As", 0.6161, 0.3736, 0.398], ["As", 0.8832, 0.1178, 0.3999], ["As", 0.6387, 0.8668, 0.4004], ["As", 0.8878, 0.6006, 0.3899], ["In", 0.0042, 0.2488, 0.3545], ["In", 0.249, 0.0038, 0.3542], ["In", 0.9954, 0.7454, 0.3503], ["In", 0.2478, 0.4962, 0.3525], ["In", 0.499, 0.2485, 0.3525], ["In", 0.7527, 0.0037, 0.3536], ["In", 0.5038, 0.7534, 0.353], ["In", 0.7418, 0.4904, 0.3519], ["As", 0.125, 0.125, 0.3087], ["As", 0.375, 0.375, 0.3087], ["As", 0.125, 0.625, 0.3087], ["As", 0.375, 0.875, 0.3087], ["As", 0.625, 0.125, 0.3087], ["As", 0.875, 0.375, 0.3087], ["As", 0.625, 0.625, 0.3087], ["As", 0.875, 0.875, 0.3087], ["In", 0.0, 0.0, 0.2646], ["In", 0.25, 0.25, 0.2646], ["In", 0.0, 0.5, 0.2646], ["In", 0.25, 0.75, 0.2646], ["In", 0.5, 0.0, 0.2646], ["In", 0.75, 0.25, 0.2646], ["In", 0.5, 0.5, 0.2646], ["In", 0.75, 0.75, 0.2646], ["As", 0.125, 0.375, 0.2205], ["As", 0.375, 0.125, 0.2205], ["As", 0.125, 0.875, 0.2205], ["As", 0.375, 0.625, 0.2205], ["As", 0.625, 0.375, 0.2205], ["As", 0.875, 0.125, 0.2205], ["As", 0.625, 0.875, 0.2205], ["As", 0.875, 0.625, 0.2205], ["In", 0.0, 0.25, 0.1764], ["In", 0.25, 0.0, 0.1764], ["In", 0.0, 0.75, 0.1764], ["In", 0.25, 0.5, 0.1764], ["In", 0.5, 0.25, 0.1764], ["In", 0.75, 0.0, 0.1764], ["In", 0.5, 0.75, 0.1764], ["In", 0.75, 0.5, 0.1764], ["As", 0.125, 0.125, 0.1323], ["As", 0.375, 0.375, 0.1323], ["As", 0.125, 0.625, 0.1323], ["As", 0.375, 0.875, 0.1323], ["As", 0.625, 0.125, 0.1323], ["As", 0.875, 0.375, 0.1323], ["As", 0.625, 0.625, 0.1323], ["As", 0.875, 0.875, 0.1323], ["In", 0.9995, 0.0013, 0.088], ["In", 0.2447, 0.2554, 0.0876], ["In", 0.0106, 0.4887, 0.0878], ["In", 0.2494, 0.7479, 0.0871], ["In", 0.4967, 0.0046, 0.0896], ["In", 0.7457, 0.2556, 0.0878], ["In", 0.4906, 0.5078, 0.0884], ["In", 0.7452, 0.7546, 0.09], ["As", 0.1274, 0.3711, 0.0374], ["As", 0.3873, 0.1463, 0.0469], ["As", 0.1344, 0.8847, 0.0417], ["As", 0.3711, 0.6281, 0.0395], ["As", 0.6146, 0.3829, 0.0453], ["As", 0.882, 0.1357, 0.0447], ["As", 0.6338, 0.8931, 0.0481], ["As", 0.8844, 0.6284, 0.0513], ["In", 0.0168, 0.2255, 0.9933], ["In", 0.2646, 0.0258, 0.0034], ["In", 0.9804, 0.7741, 0.0081], ["In", 0.2647, 0.4877, 0.9917], ["In", 0.4978, 0.2696, 0.993], ["In", 0.7572, 0.0292, 0.9974], ["In", 0.4909, 0.7873, 0.0066], ["In", 0.7403, 0.5285, 0.0105], ["O", 0.7694, 0.5531, 0.7547], ["O", 0.7575, 0.7764, 0.9004], ["O", 0.1319, 0.9102, 0.7489], ["O", 0.4907, 0.383, 0.7147], ["O", 0.749, 0.1916, 0.498], ["O", 0.6291, 0.39, 0.4991], ["O", 0.3892, 0.4073, 0.8774], ["O", 0.0695, 0.3173, 0.5806], ["Nb", 0.7734, 0.4902, 0.5842], ["O", 0.4566, 0.4396, 0.5503], ["O", 0.5233, 0.7584, 0.8729], ["Nb", 0.2347, 0.9743, 0.57], ["Al", 0.9875, 0.9064, 0.8325], ["O", 0.9423, 0.9662, 0.7905], ["O", 0.3694, 0.0837, 0.5621], ["O", 0.5314, 0.0052, 0.8998], ["O", 0.8007, 0.9852, 0.4739], ["Al", 0.7365, 0.6323, 0.7118], ["O", 0.5748, 0.5292, 0.9058], ["Al", 0.424, 0.739, 0.8298], ["O", 0.5476, 0.7557, 0.8014], ["O", 0.2878, 0.6211, 0.542], ["Al", 0.9778, 0.9794, 0.6061], ["Al", 0.0265, 0.1583, 0.6762], ["O", 0.6531, 0.3808, 0.5813], ["O", 0.4105, 0.1411, 0.9516], ["O", 0.4809, 0.6259, 0.4975], ["Al", 0.867, 0.2022, 0.7283], ["O", 0.3793, 0.9914, 0.8393], ["O", 0.2375, 0.0033, 0.908], ["Nb", 0.0369, 0.6197, 0.841], ["O", 0.3126, 0.2467, 0.7304], ["Nb", 0.7696, 0.2278, 0.6326], ["O", 0.9914, 0.0095, 0.4978], ["Nb", 0.6767, 0.7865, 0.8531], ["O", 0.4415, 0.8212, 0.7313], ["Nb", 0.8885, 0.0916, 0.8978], ["Nb", 0.4862, 0.4386, 0.8326], ["O", 0.8219, 0.7139, 0.6842], ["O", 0.9137, 0.7864, 0.4681], ["O", 0.6143, 0.9537, 0.7541], ["O", 0.9528, 0.71, 0.6041], ["Al", 0.6563, 0.635, 0.7859], ["Al", 0.0288, 0.6116, 0.5805], ["O", 0.0237, 0.1024, 0.6278], ["O", 0.7225, 0.5648, 0.5408], ["O", 0.1237, 0.6615, 0.8928], ["O", 0.1439, 0.1945, 0.47], ["O", 0.3336, 0.9403, 0.6109], ["O", 0.1833, 0.5891, 0.8307], ["Nb", 0.3019, 0.113, 0.7072], ["O", 0.8024, 0.1829, 0.8655], ["O", 0.429, 0.1921, 0.8753], ["O", 0.5454, 0.2246, 0.5305], ["Nb", 0.4014, 0.1178, 0.6163], ["O", 0.9068, 0.2478, 0.9486], ["Al", 0.3993, 0.7442, 0.6908], ["O", 0.4606, 0.7869, 0.6502], ["O", 0.1472, 0.1223, 0.5637], ["O", 0.1951, 0.7988, 0.4857], ["O", 0.5723, 0.5289, 0.8009], ["O", 0.1614, 0.1012, 0.6903], ["O", 0.7059, 0.6733, 0.9783], ["O", 0.4023, 0.6012, 0.8466], ["O", 0.9417, 0.7156, 0.9519], ["Nb", 0.2769, 0.8546, 0.7492], ["O", 0.7412, 0.0674, 0.6384], ["O", 0.5429, 0.3117, 0.9349], ["O", 0.6513, 0.7137, 0.7412], ["O", 0.6967, 0.9137, 0.8331], ["O", 0.4206, 0.3583, 0.7944], ["O", 0.3531, 0.8615, 0.4456], ["O", 0.3617, 0.3668, 0.9672], ["Al", 0.6859, 0.2757, 0.5378], ["O", 0.7353, 0.1829, 0.5775], ["O", 0.3646, 0.2393, 0.5009], ["O", 0.235, 0.2457, 0.9127], ["O", 0.4935, 0.7075, 0.9537], ["O", 0.3102, 0.7761, 0.8694], ["Al", 0.3069, 0.9051, 0.4912], ["O", 0.3282, 0.5939, 0.9164], ["Al", 0.8503, 0.3749, 0.9393], ["Al", 0.4763, 0.3452, 0.5073], ["O", 0.6064, 0.1079, 0.9822], ["O", 0.9581, 0.1973, 0.5263], ["Nb", 0.5142, 0.4957, 0.681], ["O", 0.2902, 0.8455, 0.5441], ["O", 0.6877, 0.0014, 0.5388], ["O", 0.1015, 0.5326, 0.6144], ["O", 0.4747, 0.2449, 0.6075], ["Nb", 0.6253, 0.0943, 0.7719], ["O", 0.7283, 0.843, 0.6069], ["O", 0.2614, 0.7708, 0.7054], ["Nb", 0.4375, 0.6082, 0.5457], ["O", 0.7652, 0.6022, 0.617], ["O", 0.4157, 0.4067, 0.4658], ["O", 0.5174, 0.1773, 0.7493], ["Al", 0.6399, 0.4114, 0.9243], ["O", 0.8, 0.3775, 0.8159], ["Nb", 0.0097, 0.4207, 0.6348], ["O", 0.5997, 0.3477, 0.8487], ["Nb", 0.2617, 0.925, 0.8633], ["O", 0.8158, 0.0367, 0.9399], ["O", 0.0466, 0.4059, 0.5007], ["O", 0.6344, 0.8919, 0.9596], ["Nb", 0.7522, 0.7974, 0.9547], ["O", 0.7564, 0.1573, 0.7549], ["Al", 0.4879, 0.0743, 0.858], ["O", 0.7306, 0.4238, 0.9645], ["Al", 0.1636, 0.125, 0.9223], ["Al", 0.2038, 0.7297, 0.5287], ["Al", 0.4367, 0.2966, 0.7493], ["O", 0.6561, 0.543, 0.6853], ["O", 0.8393, 0.3983, 0.4565], ["O", 0.9079, 0.3318, 0.7453], ["O", 0.6599, 0.2866, 0.6557], ["Al", 0.5132, 0.3777, 0.5932], ["O", 0.4809, 0.4709, 0.629], ["O", 0.8786, 0.2102, 0.6768], ["O", 0.5424, 0.976, 0.6027], ["O", 0.8442, 0.87, 0.9915], ["O", 0.9459, 0.4743, 0.9509], ["O", 0.216, 0.0078, 0.5105], ["O", 0.7622, 0.3786, 0.898], ["O", 0.0367, 0.1279, 0.9005], ["Al", 0.2588, 0.6314, 0.8723], ["O", 0.102, 0.9221, 0.5874], ["O", 0.9807, 0.1077, 0.7253], ["O", 0.4317, 0.0031, 0.4939], ["O", 0.8891, 0.5787, 0.4912], ["O", 0.9813, 0.5248, 0.7976], ["O", 0.9581, 0.4807, 0.6759], ["Nb", 0.8439, 0.7661, 0.6344], ["Al", 0.994, 0.6804, 0.4892], ["Al", 0.5637, 0.8214, 0.7557], ["O", 0.8126, 0.3704, 0.5351], ["Al", 0.7395, 0.3079, 0.8552], ["O", 0.9208, 0.8951, 0.6424], ["O", 0.4256, 0.6046, 0.6982], ["Al", 0.0206, 0.9944, 0.7527], ["O", 0.8601, 0.3591, 0.6155], ["O", 0.7437, 0.6802, 0.8222], ["Nb", 0.3807, 0.2901, 0.9122], ["O", 0.1427, 0.1144, 0.9729], ["O", 0.8731, 0.0003, 0.5714], ["O", 0.1388, 0.5776, 0.966], ["O", 0.2615, 0.1707, 0.6222], ["O", 0.4071, 0.9285, 0.9801], ["O", 0.9921, 0.7611, 0.8318], ["O", 0.4735, 0.7358, 0.5731], ["Nb", 0.8197, 0.0605, 0.5176], ["Nb", 0.0964, 0.1155, 0.5097], ["O", 0.5862, 0.107, 0.8229], ["O", 0.937, 0.501, 0.5714], ["O", 0.0908, 0.6244, 0.4571], ["O", 0.4139, 0.0847, 0.6705], ["O", 0.1327, 0.9368, 0.8376], ["Al", 0.4367, 0.1279, 0.5198], ["Al", 0.1215, 0.2027, 0.6078], ["Nb", 0.0229, 0.5971, 0.9327], ["Nb", 0.7533, 0.4934, 0.4902], ["Nb", 0.5076, 0.0239, 0.9521], ["Al", 0.4572, 0.8504, 0.6071], ["O", 0.9137, 0.9634, 0.8707], ["O", 0.3219, 0.794, 0.7961], ["O", 0.9588, 0.5517, 0.8805], ["O", 0.068, 0.6809, 0.537], ["Nb", 0.6991, 0.9912, 0.594], ["O", 0.082, 0.2847, 0.6532], ["Nb", 0.971, 0.3509, 0.5397], ["O", 0.3255, 0.0063, 0.7443], ["Nb", 0.8677, 0.4464, 0.7767], ["Nb", 0.4709, 0.6404, 0.9085], ["O", 0.6749, 0.5887, 0.4572]]}, "definitions": "The barrier for holes is the channel's valence edge less the insulator's, and that for electrons is the insulator's conduction edge less the channel's. By our own rule, the glass's valence edge passes over one filled level for every 20 anions, which in oxides usually puts it 0.2 to 0.7 eV under the highest, and with nitrogen can put it further. Its conduction edge passes over up to as many empty levels that are spread over fewer than ten atoms.", "run_times": ["r²SCAN and HSE06 on the channel's crystal in our DFT code (8 atoms): 52 s on 16 vCPUs (AMD EPYC).", "melt, quench and vibrations of the glass with PET-MAD, 6 runs (108 atoms): 1,263 to 2,820 s each on 4 vCPUs (AMD EPYC, Intel Xeon).", "r²SCAN relaxation of the glass in our DFT code, 6 runs (108 atoms): 169 to 514 s each on 16 vCPUs (AMD EPYC, Intel Xeon).", "levels of the glass in our DFT code, once with HSE06 and twice with dielectric-dependent PBE0, 6 runs (108 atoms): 266 to 486 s each on 16 vCPUs (AMD EPYC, Intel Xeon).", "melt and quench of the insulator on the channel with PET-MAD, 10 runs (262 atoms): 832 to 2,066 s each on 16 vCPUs (AMD EPYC).", "r²SCAN relaxation of the stack in our DFT code, 10 runs (262 atoms): 267 to 650 s each on 16 vCPUs (AMD EPYC, Intel Xeon)."]}